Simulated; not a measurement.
{"formula": "Na3ScU2Te6", "space_group": "C2/m", "property": "electric field gradients and quadrupole couplings", "method": {"name": "r²SCAN+rVV10", "program": "dft", "known_error": "In our tests on 74 crystals, none a known magnet or with a U, 83 quadrupole couplings lay typically 10% from the measured ones, but small ones can be far off, and in four salts with nearly degenerate d orbitals Fe's Mössbauer splittings were mostly 1.6 to 3 times too large."}, "notes": ["The gradients are for atoms at rest. Vzz is the tensor's principal value of largest size. A coupling is the size of eQVzz/h, for the isotope's tabulated quadrupole moment Q (Stone, IAEA, INDC(NDS)-0833, 2021). A site's number counts its element's sites in the structure's order.", "Spin–orbit coupling is left out, which can move the gradients at and beside U and Te. In our tests it moved some heavy elements' by next to nothing, and Bi's in Bi₂Se₃ by over half.", "The gradients are those of the magnetic state, whose order, uneven filling of the orbitals or slight distortion can give a site a gradient or an asymmetry that the structure's symmetry forbids. Where it makes a site's atoms differ, the largest is given. An NQR line leaves out the hyperfine field of that order, which would split it.", "The remaining notes are on the crystal's structure and ground state.", "A partly filled 5f shell has several states in r²SCAN, and a calculation can end in one that is up to 0.1 eV per atom above the lowest, with another gap and another ranking of the magnetic orders.", "The ground state's moments on uranium are the spins alone, without the orbital moments that spin–orbit coupling brings. The real moments on uranium, and their order, may be quite different, or they may vanish.", "The ground state's band edges weren't searched for again with spin–orbit coupling, so its gap with that may be too wide. The ground state's two gaps alone don't show whether spin–orbit coupling has inverted the bands.", "With spin–orbit coupling a gap in r²SCAN+rVV10 is usually too narrow, unless the bands are inverted, so it needn't be nearer the real one than the gap without.", "r²SCAN+rVV10 can choose the wrong magnetic order, or give one to a crystal that really has none."], "caution": "The crystal's structure or ground state is in some doubt; see the notes after the results.", "structure": {"cell": {"a": 7.662, "b": 13.274, "c": 7.852, "beta": 109.05}, "sites": [["Na", "2a", 0, 0, 0], ["Na", "4g", 0, 0.3282, 0], ["Sc", "2d", 0, 0.5, 0.5], ["U", "4h", 0, 0.1663, 0.5], ["Te", "4i", 0.2639, 0, 0.736], ["Te", "8j", 0.2367, 0.3422, 0.7365]], "relaxed_in": "r²SCAN+rVV10", "starting_structure": "a calculated one from the Alexandria database"}, "values": {"sites": {"Na1": {"Vzz_1e21_V_per_m2": 0.39, "asymmetry": 0.33, "Vzz_axis": "towards a neighbouring Te", "isotope": "23Na", "quadrupole_coupling_size_MHz": 0.986, "highest_NQR_line_MHz": 0.502}, "Na2": {"Vzz_1e21_V_per_m2": -0.2, "asymmetry": 0.07, "Vzz_axis": "towards a neighbouring Te", "isotope": "23Na", "quadrupole_coupling_size_MHz": 0.506, "highest_NQR_line_MHz": 0.253}, "Sc": {"Vzz_1e21_V_per_m2": -0.52, "asymmetry": 0.27, "isotope": "45Sc", "quadrupole_coupling_size_MHz": 2.78, "highest_NQR_line_MHz": 0.591}, "U": {"Vzz_1e21_V_per_m2": null}, "Te1": {"Vzz_1e21_V_per_m2": 6.93, "asymmetry": 0.06}, "Te2": {"Vzz_1e21_V_per_m2": 6.78, "asymmetry": 0.08}}}, "ground_state": {"method": "r²SCAN+rVV10", "program": "dft", "energy_above_hull_meV_per_atom": 10, "magnetic_order": "antiferromagnetic"}, "notes_on_the_results": {"notes": ["In 10²¹ V/m², Vzz comes out as +2.97 (asymmetry 0.24) at U. That isn't given as a value, since the f shell may be partly filled, and this calculation can't be relied on for which of its orbitals are filled.", "The remaining notes are on the crystal's structure and ground state.", "In r²SCAN+rVV10, a gap as narrow as this crystal's is often half the real one, or less."]}, "run_times": {"this_property": ["r²SCAN+rVV10 single point with electric field gradients, with its SCF unconverged (24 atoms, 64 k-points, spin-polarised): 24 min on 16 vCPUs (Intel Xeon).", "r²SCAN+rVV10 single point with electric field gradients (24 atoms, 64 k-points, spin-polarised): 14 min on 32 vCPUs (AMD EPYC).", "Together these used 14 vCPU-hours."]}}